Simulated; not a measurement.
{"formula": "OsO4", "space_group": "I-42m", "property": "relaxed structure and formation energy", "method": {"name": "r²SCAN+rVV10", "program": "dft", "known_error": "On crystals of molecules or chains in our tests, it missed measured formation enthalpies by 0.07 eV per atom and volumes by 3% on average. Its competing phases and elements may have used any of our builds. Put on one zero, their energies agreed within 0.13 meV per atom in nine of ten, but about one magnetic run in fifty ended in another state."}, "notes": ["The values with spin–orbit coupling rest on a further run, with no atom moved. All the others leave it out.", "The hull is built from a list of measured and predicted phases of these elements, in the same method. Most of those were relaxed by a learned potential and then loosely by DFT, which in a few left the potential's cell as it was.", "In our tests the cohesive energies of 22 transition metals missed by 0.4 eV per atom on average, and a compound carries its elements' errors in proportion.", "The cohesive energy is relative to free atoms, and not to free molecules.", "The formation energy is relative to hcp Os and O₂ molecules.", "In a crystal of molecules, the gap in r²SCAN+rVV10 was typically 35 to 45% narrower than by G₀W₀ in our tests."], "structure": {"cell": {"a": 4.34, "c": 7.984}, "sites": [["Os", "2a", 0, 0, 0], ["O", "8i", 0.2267, 0.2267, 0.1219]], "relaxed_in": "r²SCAN+rVV10", "before_relaxation": {"source": "a calculated one from the Materials Project", "space_group": "C2", "cell": {"a": 9.331, "b": 4.793, "c": 4.927, "beta": 119.19}, "sites": [["Os", "2a", 0, 0, 0], ["O", "4c", 0.1137, 0.2077, 0.3198], ["O", "4c", 0.1287, 0.7911, 0.9296]]}}, "values": {"formation_energy_eV_per_atom": -1.016, "energy_above_hull_meV_per_atom": 6, "cohesive_energy_eV_per_atom": 5.01, "band_gap_eV": 3.52, "gap_is_direct": false, "least_direct_gap_eV": 3.75, "density_g_per_cm3": 5.61, "volume_Å3_per_atom": 15.04, "magnetic_order": "none", "formation_energy_with_spin_orbit_eV_per_atom": -1.013, "band_gap_with_spin_orbit_eV": 3.5, "least_direct_gap_with_spin_orbit_eV": 3.65, "dimensions_of_bonding": 0, "is_polar": false, "nearest_neighbours_Å": {"Os–O": 1.7}, "neighbours": {"Os": "4 O at 1.70 Å [OsO₄ tetrahedron]", "O": "1 Os at 1.70 Å"}, "lowest_mixture_of_other_formulas": [{"formula": "OsO3", "space_group": "Pm-3m", "share_of_atoms": 0.8, "formation_energy_eV_per_atom": -1.062, "structure_is_by_analogy": true}, {"formula": "O2", "space_group": "C2/m", "share_of_atoms": 0.2, "formation_energy_eV_per_atom": -0.068, "structure_is_from": "the Materials Project"}], "energy_above_that_mixture_meV_per_atom": -153}, "measured": ["Measured on OsO4 (monoclinic, C2/c): density 4.91 g/cm³.", "Measured on OsO4 (monoclinic, C2/c): density 4.906 g/cm³ (295 K).", "Measured on OsO4 (C2/c): density 5.1 g/cm³.", "Measured on OsO4 (yellow, C2/c): formation enthalpy -94.2 kcal/mol (298 K).", "Measured on OsO4 (yellow, C2/c): formation enthalpy -394.1 kJ/mol (298 K).", "Measured on OsO4 (C2): volume 16.43 Å³/atom (diffraction)."], "notes_on_the_results": {"notes": ["DFT reaches this structure both by itself and after a learned potential has taken the relaxation's first steps. No distortion of lower symmetry was looked for, except any that an order of spins or orbitals brings, so the crystal may be unstable against one.", "The crystal's relaxation began in space group C2 with 5 atoms in the primitive cell, and ended within 0.03 Å of the higher symmetry of space group I-42m.", "The strongest bonds, judged by their lengths, form separate OsO₄ groups, and the shortest contact between those is O–O at 2.99 Å.", "The crystal lies 6 meV per atom above another structure of this formula, one from the Materials Project in space group C2/c. That structure has a formation energy of −1.022 eV per atom and 14.8 Å³ per atom, and is listed with 10 atoms in its primitive cell. On its own mesh of k-points, that structure's gap is 3.6 eV in r²SCAN+rVV10. The Materials Project or the COD lists a sample in that space group.", "No moments survive from a start with parallel spins.", "The band gap is indirect, from the zone-boundary point k = (0.5, 0.5, 0) to the zone-boundary point k = (0, 0, 1). The least direct gap lies at the zone-boundary point k = (0, 0, 1). Here k is in the reciprocal axes of the conventional cell."]}, "run_times": {"relaxation_and_ground_state": ["r²SCAN+rVV10 single point, 3 runs (5 atoms): from 4 s (75 k-points) to 9 s (120 k-points, spin-polarised) on 4 vCPUs (AMD EPYC), summing to 21 s.", "r²SCAN+rVV10 relaxation, 5 runs (5 atoms): from 6 s (128 k-points, 2 steps) to 13 s (120 k-points, 9 steps) on 4 vCPUs (AMD EPYC), summing to 44 s.", "r²SCAN+rVV10 single point with band energies, 2 runs (5 atoms, 128 k-points): 5 s (bands at 7 k-points) and 7 s (bands at 90 k-points) on 4 vCPUs (AMD EPYC).", "r²SCAN+rVV10+SOC single point with band energies (5 atoms, 75 k-points, bands at 10 k-points): 7 s on 4 vCPUs (AMD EPYC).", "Together these used 5.6 vCPU-minutes."]}}